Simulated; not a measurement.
{"formula": "PuNbO6", "space_group": "R-3", "property": "magnetic ground state among collinear orders", "method": {"name": "r²SCAN", "program": "dft", "known_error": "On compounds of Ce, Yb and the actinides in our tests, it told rightly whether a magnet has a net moment or is an antiferromagnet in 29 of 41, and gave moments to 30 of 43 that have no magnetic order."}, "notes": ["The moments are spins alone, and a site's is that within a sphere whose radius is about 0.4 of its atom's shortest bond.", "The values with spin–orbit coupling rest on a further run, with no atom moved and the spins started along c. All the others leave it out. A small change in an actinide's spin doesn't show that the coupling matters little.", "A partly filled 5f shell has several states in r²SCAN, and a calculation can end in one that is up to 0.1 eV per atom above the lowest, with another gap and another ranking of the magnetic orders.", "The moments on plutonium are the spins alone, without the orbital moment, which opposes the spin and is usually as large or larger. The real moments on plutonium, and their order, may be quite different, or they may vanish.", "r²SCAN puts the filled 5f levels of plutonium too high and the empty ones too low, so the real gap may be much wider than r²SCAN's, as it was by 1.5 to 2 eV in our tests of three dioxides.", "With spin–orbit coupling a gap in r²SCAN is usually too narrow, so it needn't be nearer the real one than the gap without."], "caution": "Some of these results are doubtful; see the notes after them.", "structure": {"cell": {"a": 5.387, "c": 13.715}, "sites": [["Pu", "3a", 0, 0, 0], ["Nb", "3b", 0, 0, 0.5], ["O", "18f", 0.0016, 0.4174, 0.2497]], "relaxed_in": "r²SCAN", "starting_structure": "a calculated one from the Alexandria database"}, "values": {"magnetic_order": "antiferromagnetic", "kind_of_order_is_decided_in_this_method": true, "net_moment_μB_per_formula_unit": 0.0, "site_moments_μB": {"Pu": [1.16, -1.16], "O": [0.05, -0.05]}, "with_spin_orbit": {"sizes_of_spin_moments_μB": {"Pu": 1.07}}, "without_it_on_the_same_k_points": {"sizes_of_spin_moments_μB": {"Pu": 1.16}}, "list_of_orders": [{"order": "the ground state's order (spins opposed in 2/3 of the Pu–Pu pairs at 5.39 Å and 1/3 at 5.53 Å)", "energy_meV_per_magnetic_atom": -5.3}, {"order": "spins opposed in none of the Pu–Pu pairs at 5.39 Å and all at 5.53 Å", "energy_meV_per_magnetic_atom": -5.0}, {"order": "spins opposed in 2/3 of the Pu–Pu pairs at 5.39 Å and 2/3 at 5.53 Å", "energy_meV_per_magnetic_atom": -0.2}, {"order": "parallel spins", "energy_meV_per_magnetic_atom": 0}]}, "ground_state": {"method": "r²SCAN", "program": "dft", "energy_above_hull_meV_per_atom": 168}, "notes_on_the_results": {"notes": ["By their coarse meshes of k-points, the list's energies can be several meV off.", "Spins are opposed in 2/3 of the Pu–Pu pairs at 5.39 Å and in 1/3 at 5.53 Å. The spins form alternating (101) layers, 4.4 Å apart.", "This is the lowest state found from five collinear starts. The list's distances and energies, per Pu, are from rougher runs with fewer k-points, on the structure relaxed from parallel spins. With the full k-points, and relaxed only where that promised a gain, this state lies 5.3 meV per Pu below parallel spins. Relaxing this order promised next to no gain, so its structure is the one to which the parallel start relaxed. The list leaves out the state without moments, which lies at +708."]}}